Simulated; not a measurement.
{"formula": "Ca2NiC4", "space_group": "Ibam", "property": "relaxed structure and formation energy", "method": {"name": "r²SCAN", "program": "dft", "known_error": "On alloys and other crystals with few anions or none in our tests, it missed measured formation enthalpies by 0.05 eV per atom and volumes by 1.5% on average. Its competing phases and elements may have used any of our builds. Put on one zero, their energies agreed within 0.13 meV per atom in nine of ten, but about one magnetic run in fifty ended in another state."}, "notes": ["A learned potential took the relaxation's first steps, and DFT finished it. No distortion of lower symmetry was looked for, except any that an order of spins or orbitals brings, so the crystal may be unstable against one.", "The hull is built from a list of measured and predicted phases of these elements, in the same method. Most of those were relaxed by a learned potential and then loosely by DFT, which in a few left the potential's cell as it was.", "In our tests the cohesive energies of 22 transition metals missed by 0.4 eV per atom on average, and a compound carries its elements' errors in proportion.", "A label such as C1 counts that element's sites, in the structure's order.", "The formation energy is relative to fcc Ca, ferromagnetic fcc Ni and graphite.", "Our list of phases has no other structure of this formula, so none was compared.", "In an intermetallic compound, boride, carbide or silicide of a transition metal, the gap in r²SCAN can be too wide as well as too narrow."], "caution": "Some of these results are doubtful; see the notes after them.", "structure": {"cell": {"a": 7.422, "b": 10.429, "c": 5.068}, "sites": [["Ca", "8j", 0.1736, 0.3575, 0], ["Ni", "4a", 0, 0, 0.25], ["C", "8j", 0.1684, 0.6293, 0], ["C", "8j", 0.17, 0.0859, 0]], "relaxed_in": "r²SCAN", "before_relaxation": {"source": "a calculated one from the Alexandria database", "space_group": "Ibam", "cell": {"a": 7.487, "b": 10.464, "c": 5.084}, "sites": [["Ca", "8j", 0.171, 0.3566, 0], ["Ni", "4a", 0, 0, 0.25], ["C", "8j", 0.1682, 0.6299, 0], ["C", "8j", 0.1715, 0.084, 0]]}}, "values": {"formation_energy_eV_per_atom": -0.144, "energy_above_hull_meV_per_atom": 111, "cohesive_energy_eV_per_atom": 5.76, "band_gap_eV": 0.1, "gap_is_direct": false, "least_direct_gap_eV": 0.14, "density_g_per_cm3": 3.16, "volume_Å3_per_atom": 14.01, "magnetic_order": "none", "dimensions_of_bonding": 3, "is_polar": false, "nearest_neighbours_Å": {"C–C": 1.28, "Ni–C": 2.0, "Ca–C": 2.54}, "neighbours": {"Ca": "9 C at 2.54 to 2.85 Å", "Ni": "4 C at 2.00 Å and 2 Ni at 2.53 Å [NiC₄ tetrahedron, angles 101 to 127°]", "C1": "1 C at 1.28 Å and 5 Ca (3 at 2.54, 1 at 2.65 and 1 at 2.84 Å)", "C2": "1 C at 1.28 Å, 2 Ni at 2.00 Å and 4 Ca (1 at 2.65, 1 at 2.83 and 2 at 2.85 Å)"}, "shortest_distances_of_other_pairs_Å": {"Ca–Ni": 3.11, "Ca–Ca": 3.57}, "lowest_mixture_of_other_formulas": [{"formula": "CaNiC2", "space_group": "Cc", "share_of_atoms": 0.571, "formation_energy_eV_per_atom": -0.273, "structure_is_from": "our own calculations"}, {"formula": "Ca2C3", "space_group": "C2/m", "share_of_atoms": 0.357, "formation_energy_eV_per_atom": -0.28, "structure_is_from": "our own calculations"}, {"formula": "C", "share_of_atoms": 0.071}], "energy_above_that_mixture_meV_per_atom": 111}, "notes_on_the_results": {"notes": ["With a gap as narrow as this crystal's, r²SCAN can put the wrong valley lowest, as it does in Ge.", "Through its 9 C, Ca shares faces with 4 Ca, edges with 7 Ca and 2 Ni, and corners with 2 Ca and 4 Ni. Through its 4 C, Ni shares edges with 4 Ca and 2 Ni, and corners with 8 Ca.", "No lower state came from starting with parallel or opposed spins.", "The band gap is indirect, from a point near k = (0, 0, 0.54) to a point near k = (0.4, 0, 0.53). The least direct gap lies at a point near k = (0.36, 0.05, 0.53). Here k is in the reciprocal axes of the conventional cell."]}, "run_times": {"relaxation_and_ground_state": ["The learned potential PET-OMat, first guess at the structure, which DFT may not use (14 atoms): 7 s on 4 vCPUs (Intel Xeon).", "r²SCAN single point, 11 runs: from 7 s (14 atoms, 72 k-points, light settings) to 27 s (28 atoms, 36 k-points, spin-polarised, light settings) on 4 vCPUs (Intel Xeon), summing to 2.6 min.", "r²SCAN single point, 3 runs (28 atoms, spin-polarised, light settings): from 10 s (48 k-points) to 25 s (40 k-points) on 16 vCPUs, summing to 55 s.", "r²SCAN relaxation (14 atoms, 96 k-points, 7 steps): 6 s on 16 vCPUs (AMD EPYC).", "r²SCAN single point with band energies, 2 runs (14 atoms, 144 k-points): 5 s (bands at 55 k-points) and 14 s (bands at 123 k-points) on 16 vCPUs.", "r²SCAN single point with band energies (14 atoms, 144 k-points, bands at 24 k-points): 16 s on 4 vCPUs (Intel Xeon).", "Together these used 33 vCPU-minutes."]}}